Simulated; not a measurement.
{"defect": "Mg in place of Ga", "place": "0.5 Å into the amorphous InGa₃Zn₂O₈ from interface 2, amorphous InGa₃Zn₂O₈ over amorphous HfO₂", "stack": "amorphous HfO₂ on amorphous InGa₃Zn₂O₈", "series": ["an impurity on one Ga site of amorphous InGa₃Zn₂O₈ (at atom Ga31) in a stack of amorphous HfO₂ on amorphous InGa₃Zn₂O₈, by its element"], "model": "The clean cell has 260 atoms and is 11.0 × 11.0 Å in the plane. It repeats 14 Å of amorphous InGa₃Zn₂O₈ and 12 Å of amorphous HfO₂, with no vacuum. The periodic stack has 14 Å of amorphous InGa₃Zn₂O₈ and 12 Å of amorphous HfO₂, with two abrupt interfaces and no hydrogen. Both glasses were melted and quenched together, with walls to keep their cations from mixing, on the learned potential NEP89, and then annealed on the learned potential PET-MAD, while a restraint kept the layers from polarising along the normal. This one was chosen from 8 that r²SCAN relaxed, by their energies, gaps, built-in fields and odd coordinations. It was quenched as InGaZnO₄, and Ga then replaced half of the In, evenly in depth and on the sites with fewer neighbours. r²SCAN aged it by keeping whichever of 601 local disturbances lowered it, and relaxed its atoms and its period at a fixed area. The glass rearranged on that replacement, with atoms moving by up to 2.3 Å, so a site may have other neighbours than in the InGaZnO₄ stack. It is one model of many possible local structures.", "method": "Plane-wave PAW DFT in our DFT code, with waves that fade out about a cutoff of 510 eV and end at 561, the one k-point (¼, ¼, ¼) and 0.01 eV of Gaussian smearing. The meta-GGA r²SCAN and the screened hybrid HSE06 each relaxed all the atoms, at a fixed lattice. The learned potential PET-MAD, which knows no charge, relaxed 54 starts near this site and proposed 19 forms. Rough neutral single points, and then the relaxed states' orbitals, suggested which charges could be stable with the Fermi level between about -0.2 and 4.5 eV on HSE06's scale below. No charge past ±4 was tried, nor past ±2 in a cell that differs from the clean one only by an O atom or an added H. r²SCAN relaxed the likeliest forms, and some that were built by rule, with the charge +1, 0 or −1. In each charge that it held, it also relaxed any new form among the lowest two that another learned potential found from those forms and 32 or more distortions. That search had two rounds, whose starts and forms are counted together, repeats included. The second had more and other distortions, and handed up to twice as many forms to r²SCAN. HSE06 relaxed the lowest of them and further starts, with the charge +1, 0 or −1. Each charge's lowest state was then solved again, in every functional, with a free spin and a search for lower electronic states. A charge counts only if it stays at the defect. Its periodic images are removed by this study's own solution of Komsa and Pasquarello's model, with a Gaussian charge and a fitted dipole between layers of calculated permittivity, lined up at the far atoms. As a check, HSE06 relaxed each state again in a cell of twice the area, without that search. A layer's band edges are calculated apart, in the same functional on a k-mesh, and lined up by the potential at its inner atoms. They are the bulk material's, and lack a thin layer's confinement, though a monolayer's are those of the lone sheet. A crystal's have r²SCAN's shift from spin–orbit coupling, which nothing else has, and a glass's lie in the tails of its bands. No energy has vibrations or temperature.", "known_errors": "Against 10 measured levels of dangling bonds at Si and SiC under SiO₂, HSE06 was 0.58 eV off on average (28% of the gap). That failed our check, as it did no better between like cases than predicting no change. On Si its +1/0 levels were on average 0.31 eV too low (28%), and its 0/−1 levels 0.13 eV too high (12%). On SiC those of a C adatom over a second-layer C, which may not be the measured centre, were 2.01 eV too high (62%). Against 46 measured levels of main-group defects in bulk crystals, placed in the middle of such stacks' channels, HSE06 gave a value for 43, and was 0.13 eV off on average (7% of the gap). That missed our marks, but beat predicting no change between like cases. Against 24 measured levels of transition metals placed likewise, HSE06 was 0.18 eV off on average (13% of the gap). That passed our check. Against 9 measured levels in insulators, which are less surely assigned, HSE06 gave a value for 7, and was 0.54 eV off on average (8% of the insulator's calculated gap), mostly too low. That missed our marks, but beat predicting no change between like cases. Against 36 measured valence offsets at insulators, HSE06 was 0.73 eV off on average (36% of their size), mostly too low. That missed our marks, but beat predicting no change between like cases. HSE06's isotropic hyperfine couplings were a median of 22% from 9 measured ones. That missed our marks, but beat predicting no change between like cases. A 4×4 k-mesh moved r²SCAN's formation energies of seven defects by up to 0.03 eV (about 1%) in a stack on Si that is 12 Å wide, and a Si vacancy's by 0.18 eV (about 5%) in one of 11 Å. The search for forms had one round unless the method says two, and it can miss a lower one, above all in a glass. After one round, a harder search put some charge over 0.1 eV lower in r²SCAN in 18 of 70 random defects, by 0.55 eV on average (19% of those formation energies) and up to 1.3. After two, a third round did so in 8 of 50 others, by 0.47 eV on average (23% of those formation energies) and up to 1.0. A state with fewer than two unpaired electrons had our DFT code's light search for lower electronic states, and its standard one lowered none of 180 such states. In 139 defects, VASP's r²SCAN levels on the same structures differed by 0.02 eV on average (0.8% of the first layer's HSE06 gap).", "notes": ["In HSE06's charge +1 the stack's own anions have bonded to each other (O61–O75), which takes two holes. A level that makes such a bond may be the stack's own, and the search reaches it beside only some defects.", "In HSE06 the valence band of amorphous HfO₂ reaches into the gap of amorphous InGa₃Zn₂O₈, to 0.08 eV, so a level or a Fermi level under that lies in that band."], "conventions": "Edges, levels and orbitals count from each functional's own valence edge of amorphous InGa₃Zn₂O₈, where that layer comes nearest to the defect. A formation energy has the Fermi level there, and exchanges atoms with hcp Mg and α-Ga. A solid element has its r²SCAN structure, a dense k-mesh, and no spin unless it's Cr, Mn, Fe, Co or Ni. A hybrid's energy for a metal is a doubtful zero, as the program often warned there of an unstable state, and its search lowered Co and Ni by 0.1 to 0.3 eV an atom. Atoms keep their numbers in the clean stack. The near atoms' places count from the defect's centre, with z across the layers. Each is at its periodic image nearest that, so a bond may cross the cell's edge. An IAO charge is an atom's charge in our DFT code's intrinsic atomic orbitals. A distortion includes any shift of whole layers against each other, which so small a cell can exaggerate.", "the_site_in_the_clean_stack_in_HSE06": {"atoms": [{"atom": "Ga31", "bonds_angstrom": ["O 1.819", "O 1.852", "O 1.877", "O 1.899"], "bond_angles_degrees": [87.9, 105.3, 109.9, 112.6, 117.7, 122.5], "iao_charge": 1.08}]}, "band_edges_eV": {"HSE06": {"amorphous InGa₃Zn₂O₈": {"valence": 0.0, "conduction": 2.86}, "amorphous HfO₂": {"valence": 0.08, "conduction": 5.64}}, "HISS": {"amorphous InGa₃Zn₂O₈": {"valence": 0.0, "conduction": 3.81}, "amorphous HfO₂": {"valence": 0.15, "conduction": 6.51}}, "TASK": {"amorphous InGa₃Zn₂O₈": {"valence": 0.0, "conduction": 2.71}, "amorphous HfO₂": {"valence": -0.08, "conduction": 5.24}}, "r²SCAN": {"amorphous InGa₃Zn₂O₈": {"valence": 0.0, "conduction": 1.71}, "amorphous HfO₂": {"valence": -0.06, "conduction": 4.38}}}, "lowest held charges as the Fermi level rises through the gap of amorphous InGa₃Zn₂O₈": {"HSE06": ["+1", "−1"], "HISS": ["+1", "−1"], "TASK": ["+1", "−1"], "r²SCAN": ["+1", "−1"]}, "charge_transition_levels": [{"charges": "+1/0", "eV": {"HSE06": 1.83, "HISS": 2.47, "TASK": 0.63, "r²SCAN": 0.67}, "against amorphous InGa₃Zn₂O₈": {"in the gap": ["HSE06", "HISS", "TASK", "r²SCAN"]}, "in_HSE06": {"both_charges_can_be_the_lowest": false, "mass_weighted_distortion_angstrom_root_u": 14.3, "note": "The two charges differ in their bonds, so the distortion and any relaxation energy include that rebonding, which may have a barrier.", "from the edges of amorphous InGa₃Zn₂O₈, eV": {"over_valence": 1.83, "under_conduction": 1.03}, "from the edges of amorphous HfO₂, eV": {"over_valence": 1.75, "under_conduction": 3.8}, "eV in a cell of twice the area": 1.9}}, {"charges": "+1/−1", "eV": {"HSE06": 1.42, "HISS": 1.95, "TASK": 0.37, "r²SCAN": 0.45}, "against amorphous InGa₃Zn₂O₈": {"in the gap": ["HSE06", "HISS", "TASK", "r²SCAN"]}, "in_HSE06": {"both_charges_can_be_the_lowest": true, "mass_weighted_distortion_angstrom_root_u": 14.7, "note": "The two charges differ in their bonds, so the distortion and any relaxation energy include that rebonding, which may have a barrier.", "from the edges of amorphous InGa₃Zn₂O₈, eV": {"over_valence": 1.42, "under_conduction": 1.44}, "from the edges of amorphous HfO₂, eV": {"over_valence": 1.33, "under_conduction": 4.22}, "eV in a cell of twice the area": 1.43}}, {"charges": "0/−1", "eV": {"HSE06": 1.0, "HISS": 1.43, "TASK": 0.1, "r²SCAN": 0.24}, "against amorphous InGa₃Zn₂O₈": {"in the gap": ["HSE06", "HISS", "TASK", "r²SCAN"]}, "in_HSE06": {"both_charges_can_be_the_lowest": false, "note": "The two charges differ in their bonds, so the distortion and any relaxation energy include that rebonding, which may have a barrier.", "from the edges of amorphous InGa₃Zn₂O₈, eV": {"over_valence": 1.0, "under_conduction": 1.86}, "from the edges of amorphous HfO₂, eV": {"over_valence": 0.92, "under_conduction": 4.63}, "at the fixed atoms of charge 0": {"vertical_level_eV": 2.68, "relaxation_energy_eV": 1.68}, "eV in a cell of twice the area": 0.96}}], "U = E(q+1) + E(q−1) − 2E(q), in eV, by q": {"0": {"HSE06": -0.83, "HISS": -1.04, "TASK": -0.53, "r²SCAN": -0.42}}, "charge_states": [{"charge": "+1", "formation_energy_eV": {"HSE06": -1.75, "HISS": -2.32, "r²SCAN": -0.83}, "in_HSE06": {"net_spin_moment_mu_B": 0, "atoms": [{"atom": "Mg261", "bonds_angstrom": {"O207": 2.019, "O62": 2.04, "O233": 2.042, "O75": 2.091, "O234": 2.232}, "iao_charge": 1.66}, {"atom": "Ga6", "bonds_angstrom": {"O118": 1.833, "O203": 1.853, "O234": 1.902, "O93": 1.926}, "bond_angles_degrees": [95.1, 99.6, 102.9, 108.5, 124.0, 124.0], "iao_charge": 1.08, "iao_charge_in_the_clean_stack": 1.07}, {"atom": "O75", "bonds_angstrom": {"O61": 1.427, "Ga27": 1.959, "Mg261": 2.091, "In32": 2.456}, "bond_angles_degrees": [95.8, 102.7, 105.9, 110.8, 115.8, 125.8], "iao_charge": -0.49, "iao_charge_in_the_clean_stack": -0.74}, {"atom": "Ga27", "bonds_angstrom": {"O240": 1.856, "O81": 1.862, "O75": 1.959, "O181": 1.979, "O234": 2.069}, "iao_charge": 1.05, "iao_charge_in_the_clean_stack": 1.04}, {"atom": "O61", "bonds_angstrom": {"O75": 1.427, "In39": 2.194, "Hf150": 2.197}, "bond_angles_degrees": [107.0, 113.2, 123.6], "iao_charge": -0.43, "iao_charge_in_the_clean_stack": -0.79}, {"atom": "Zn50", "bonds_angstrom": {"O230": 1.927, "O125": 1.998, "O96": 2.082, "O70": 2.142}, "bond_angles_degrees": [85.4, 86.0, 92.8, 106.6, 112.6, 153.9], "iao_charge": 1.49, "iao_charge_in_the_clean_stack": 1.49}, {"atom": "O103", "bonds_angstrom": {"Ga1": 1.82, "Ga35": 1.94, "Zn54": 2.005}, "bond_angles_degrees": [106.4, 114.0, 134.4], "iao_charge": -0.94, "iao_charge_in_the_clean_stack": -0.95}, {"atom": "Zn54", "bonds_angstrom": {"O245": 1.879, "O103": 2.005, "O81": 2.035, "O96": 2.047}, "bond_angles_degrees": [86.4, 90.4, 105.2, 107.4, 120.7, 141.1], "iao_charge": 1.49, "iao_charge_in_the_clean_stack": 1.51}], "new_bonds_angstrom": {"Ga27–O234": 2.07, "In32–O233": 2.26, "Zn54–O96": 2.05, "O61–O75": 1.43, "O62–Mg261": 2.04, "O75–Mg261": 2.09, "Hf150–O207": 2.2, "O207–Mg261": 2.02, "O233–Mg261": 2.04, "O234–Mg261": 2.23}, "broken_bonds_angstrom": {"Ga6–O75": 3.23, "Ga27–O61": 2.8, "Zn50–O103": 2.56, "Zn54–O234": 3.41, "Hf151–O207": 2.92}, "largest_move_of_a_host_atom_angstrom": {"within 5 Å": 1.22, "beyond": 0.95}, "included_correction_for_periodic_images_eV": 0.06, "near_atoms_angstrom": {"Mg261": [0.06, 0.19, 0.06], "O233": [-1.5, -1.03, 0.56], "O62": [1.72, -0.96, 0.31], "O207": [0.32, 1.5, -1.45], "O75": [-1.14, 1.78, 0.7], "O234": [0.76, 0.89, 2.06], "O111": [-1.25, -1.03, -2.33], "Ga35": [2.55, 0.45, 1.52], "O61": [-1.64, 2.64, -0.33], "O203": [-0.01, -1.71, 2.64], "O238": [2.69, 1.63, 0.08], "Ga6": [-0.4, -0.01, 3.27], "Ga10": [-1.28, -2.63, 1.66], "In32": [-3.11, 0.41, 1.24], "Hf152": [-2.54, -1.96, -1.05], "Hf149": [2.28, 1.57, -2.0], "Ga27": [-0.06, 2.79, 1.98], "O192": [-3.27, 0.06, -1.03], "Hf150": [-0.36, 3.56, -1.86], "O93": [-2.31, 0.2, 3.3], "O81": [1.5, 3.74, 1.61], "O240": [-0.6, 2.35, 3.7], "O70": [-3.54, 2.47, 2.04], "O103": [3.67, 1.55, 2.66], "O181": [-1.13, 4.46, 1.85], "O118": [-0.08, -0.17, 5.07], "In39": [-3.01, 4.06, 0.62], "O230": [-5.18, 0.64, 0.77], "Zn54": [2.89, 3.36, 3.04], "O125": [-4.57, 3.1, -0.51], "Zn50": [-5.49, 2.5, 1.16], "O96": [4.36, 4.1, 1.82], "O245": [2.04, 3.71, 4.67], "Ga1": [4.86, 1.21, 3.98]}}, "change of HSE06's formation energy in a cell of twice the area, eV": -0.1, "higher_forms_without_the_electronic_search": {"HSE06": [{"eV_higher": 0.05, "net_spin_moment_mu_B": 0, "new_bonds_angstrom": {"Ga27–O234": 2.0, "In32–O61": 2.24, "In32–O233": 2.27, "In39–O75": 2.32, "Zn54–O96": 2.07, "O61–O75": 1.44, "O61–Hf151": 2.65, "O61–Mg261": 2.11, "O62–Mg261": 2.09, "O75–Hf150": 2.34, "Hf150–O207": 2.14, "O207–Mg261": 2.03, "O233–Mg261": 2.05, "O234–Mg261": 2.2}, "broken_bonds_angstrom": {"Ga6–O75": 4.06, "Ga27–O61": 2.96, "In32–O75": 3.24, "In39–O61": 3.04, "Zn50–O103": 2.95, "Zn54–O234": 3.55, "O61–Hf150": 3.06, "Hf151–O207": 3.01}}], "r²SCAN": [{"eV_higher": 0.38, "net_spin_moment_mu_B": 0, "new_bonds_angstrom": {"Ga27–O234": 2.07, "In32–O233": 2.23, "Zn54–O96": 2.04, "O61–O75": 1.49, "O61–Hf151": 2.77, "O62–Mg261": 2.06, "O75–Hf150": 2.18, "O75–Mg261": 2.42, "Hf150–O207": 2.48, "O207–Mg261": 2.03, "O233–Mg261": 2.05, "O234–Mg261": 2.14}, "broken_bonds_angstrom": {"Ga6–O75": 4.06, "Ga27–O61": 3.01, "In32–O75": 3.75, "Zn50–O103": 2.68, "Zn54–O234": 3.57}}, {"eV_higher": 0.51, "net_spin_moment_mu_B": 0, "new_bonds_angstrom": {"In32–O233": 2.21, "Zn54–O96": 2.14, "O62–Mg261": 2.03, "O75–O234": 1.51, "O75–Mg261": 2.09, "O111–Mg261": 2.42, "Hf150–O207": 2.25, "O207–Mg261": 1.99, "O233–Mg261": 2.03}, "broken_bonds_angstrom": {"In32–O75": 3.43, "Zn54–O234": 2.85, "O67–Hf145": 3.03}}, {"eV_higher": 1.34, "net_spin_moment_mu_B": 0, "new_bonds_angstrom": {"O62–Mg261": 2.1, "O75–Mg261": 2.01, "Hf150–O207": 2.45, "O203–O233": 1.49, "O207–Mg261": 1.98, "O233–Mg261": 2.02, "O238–Mg261": 2.33}, "broken_bonds_angstrom": {"Ga10–O233": 2.4, "Ga13–O107": 2.44, "In38–O203": 2.89, "Ga40–O123": 2.82}}]}}, {"charge": "0", "formation_energy_eV": {"HSE06": 0.08, "HISS": 0.15, "r²SCAN": -0.16}, "in_HSE06": {"net_spin_moment_mu_B": 1, "atoms": [{"atom": "Mg261", "bonds_angstrom": {"O75": 1.986, "O233": 1.992, "O207": 2.008, "O62": 2.016}, "bond_angles_degrees": [80.7, 104.6, 109.7, 112.9, 115.7, 128.6], "iao_charge": 1.66}, {"atom": "O61", "bonds_angstrom": {"Ga27": 1.992, "Hf150": 2.001}, "bond_angles_degrees": [138.7], "iao_charge": -0.56, "iao_charge_in_the_clean_stack": -0.79}, {"atom": "O207", "bonds_angstrom": {"Mg261": 2.008, "Hf149": 2.239, "Hf150": 2.447, "Hf151": 2.6}, "bond_angles_degrees": [87.8, 93.4, 100.0, 105.8, 138.1, 139.3], "iao_charge": -0.87, "iao_charge_in_the_clean_stack": -0.82}, {"atom": "In39", "bonds_angstrom": {"O102": 2.084, "O225": 2.086, "O70": 2.135, "O125": 2.189, "O181": 2.287}, "iao_charge": 1.18, "iao_charge_in_the_clean_stack": 1.18}], "new_bonds_angstrom": {"In32–O233": 2.25, "O62–Mg261": 2.02, "O75–Mg261": 1.99, "Hf150–O207": 2.45, "O207–Mg261": 2.01, "O233–Mg261": 1.99}, "broken_bonds_angstrom": {"In39–O61": 2.65}, "largest_move_of_a_host_atom_angstrom": {"within 5 Å": 0.4, "beyond": 0.19}, "hirshfeld_spins": {"O61": 0.54, "O207": 0.38}, "hyperfine_couplings_MHz": [{"atom": "O61", "isotope": "O-17", "isotropic": -71.2, "principal_values": [-260.1, 22.3, 24.3]}, {"atom": "O207", "isotope": "O-17", "isotropic": -66.9, "principal_values": [-197.1, -2.0, -1.7]}, {"atom": "Hf150", "isotope": "Hf-177", "isotropic": -22.6, "principal_values": [-24.1, -22.3, -21.4]}, {"atom": "O225", "isotope": "O-17", "isotropic": -10.1, "principal_values": [-22.4, -4.0, -4.0]}], "localised_orbitals": [{"eV": 2.35, "spin": "down", "filling": 0.0, "share_on_the_near_atoms": 0.86, "largest_shares": {"O61": 0.48, "O207": 0.34}}], "included_correction_for_periodic_images_eV": 0.0, "near_atoms_angstrom": {"Mg261": [0.0, 0.0, 0.0], "O75": [-0.74, 1.03, 1.53], "O233": [-1.52, -1.19, 0.48], "O207": [0.12, 1.33, -1.5], "O62": [1.74, -0.95, 0.35], "O111": [-1.16, -1.09, -2.34], "O203": [0.02, -1.56, 2.56], "O61": [-0.88, 2.86, -0.19], "O238": [2.58, 1.62, 0.12], "Ga35": [2.75, 0.35, 1.51], "Ga6": [-0.15, 0.23, 3.17], "In32": [-2.91, 0.35, 1.37], "O192": [-3.14, 0.02, -1.13], "Ga27": [-0.3, 2.87, 1.72], "Ga10": [-1.23, -2.63, 1.7], "Hf149": [2.31, 1.55, -1.94], "Hf152": [-2.5, -2.03, -1.1], "Hf151": [-2.07, 0.77, -2.78], "Hf150": [-0.35, 3.7, -1.92], "O70": [-3.39, 2.5, 1.93], "O181": [-1.18, 4.56, 1.8], "In39": [-3.07, 4.13, 0.59], "O125": [-4.5, 2.96, -0.58], "O225": [-1.97, 4.95, -0.98], "O102": [-3.83, 5.38, 2.07]}}, "change of HSE06's formation energy in a cell of twice the area, eV": -0.03, "higher_forms_without_the_electronic_search": {"r²SCAN": [{"eV_higher": 0.15, "net_spin_moment_mu_B": 1, "new_bonds_angstrom": {"O62–Mg261": 2.04, "O75–Mg261": 2.0, "Hf150–O207": 2.48, "O207–Mg261": 2.0, "O233–Mg261": 2.0}, "broken_bonds_angstrom": {"Ga40–O123": 2.62}}]}}, {"charge": "−1", "formation_energy_eV": {"HSE06": 1.08, "HISS": 1.58, "r²SCAN": 0.08}, "in_HSE06": {"net_spin_moment_mu_B": 0, "atoms": [{"atom": "Mg261", "bonds_angstrom": {"O75": 1.985, "O207": 1.998, "O233": 2.001, "O62": 2.035}, "bond_angles_degrees": [80.0, 106.9, 111.1, 112.3, 113.8, 128.9], "iao_charge": 1.66}], "new_bonds_angstrom": {"In32–O233": 2.26, "O62–Mg261": 2.04, "O75–Mg261": 1.99, "Hf150–O207": 2.5, "O207–Mg261": 2.0, "O233–Mg261": 2.0}, "largest_move_of_a_host_atom_angstrom": {"within 5 Å": 0.33, "beyond": 0.11}, "included_correction_for_periodic_images_eV": 0.05, "near_atoms_angstrom": {"Mg261": [0.0, 0.04, -0.04], "O233": [-1.5, -1.18, 0.48], "O75": [-0.72, 1.03, 1.52], "O62": [1.73, -0.96, 0.34], "O207": [0.15, 1.23, -1.64], "O111": [-1.18, -1.12, -2.36], "O238": [2.53, 1.61, 0.11], "O203": [0.03, -1.56, 2.59], "Ga35": [2.74, 0.35, 1.5], "O61": [-1.12, 2.96, -0.08], "Ga6": [-0.14, 0.25, 3.17], "In32": [-2.89, 0.37, 1.36], "Hf149": [2.18, 1.52, -1.95], "O192": [-3.13, 0.04, -1.13], "Ga10": [-1.23, -2.6, 1.72], "Ga27": [-0.34, 2.89, 1.66], "Hf152": [-2.52, -2.01, -1.09]}}, "change of HSE06's formation energy in a cell of twice the area, eV": -0.07}], "agreement_of_the_functionals": {"formation_energies_of_one_sign": "2 of 3"}, "run_times": ["r²SCAN relaxation in our DFT code (260 atoms): 227 s on 16 vCPUs (AMD EPYC).", "search of the defect's forms with the learned potential PET-MAD, 2 runs (260 atoms): 323 to 407 s each on 16 vCPUs (AMD EPYC).", "r²SCAN single point with a search for lower states in our DFT code (260 atoms): 201 s on 32 vCPUs (AMD EPYC).", "r²SCAN rough single points on the proposed forms in our DFT code, 4 runs (260 atoms): 99 to 343 s each on 16 vCPUs (AMD EPYC 9755, Intel Xeon 6975P-C).", "r²SCAN relaxation in our DFT code, 18 runs (260 atoms): 14 to 46 s each on one H100.", "relaxations with a learned potential, and not DFT, 6 runs (260 atoms): 7 to 19 s each on one shared H100.", "r²SCAN single point with a search for lower states in our DFT code, 3 runs (260 atoms): 18 to 22 s each on one H100.", "HSE06 relaxation in our DFT code (260 atoms): 405 s on 32 vCPUs (AMD EPYC).", "HSE06 single point with a search for lower states in our DFT code (260 atoms): 1,134 s on 32 vCPUs (AMD EPYC).", "HSE06 relaxation in our DFT code, 7 runs (260 to 520 atoms): 27 to 216 s each on one H100.", "HSE06 single point with a search for lower states in our DFT code, 4 runs (260 atoms): 64 to 68 s each on one H100.", "HISS single point with a search for lower states in our DFT code, 3 runs (260 atoms): 81 to 84 s each on one H100.", "HISS single point with a search for lower states in our DFT code (260 atoms): 1,857 s on 32 vCPUs (Intel Xeon).", "TASK single point with a search for lower states in our DFT code, 3 runs (260 atoms): 20 to 22 s each on one H100.", "TASK single point with a search for lower states in our DFT code (260 atoms): 219 s on 32 vCPUs (AMD EPYC).", "HSE06 relaxation in our DFT code (520 atoms): 54 s on one H200."]}